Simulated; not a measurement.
{"material": "amorphous SiO₂/largely crystalline HfO₂ with an oxide layer of 75% Ag and 25% Sr", "family": "dipole layers between amorphous silica and largely crystalline hafnia", "design": {"dopant": "Ag", "codopant": "Sr", "share": 25}, "added_cations_1e14_per_cm2": {"Ag": 5.44, "Sr": 1.81}, "method": "Learned potentials made this structure. NEP89 quenched the two films, and PET-MAD relaxed them, and then, with every mass set to 25 u, melted the middle of the stack at 5000 K, held it at 3200 K for 4.5 ps, cooled it to 1400 K in 9 ps and then to 100 K, and relaxed it. r²SCAN at 500 eV (PAW, Γ point, dipole correction) then relaxed it for up to 12 steps, towards 0.12 eV/Å. Atoms tagged 0 stayed where the potentials put them, and those tagged 2 moved as one body. The undoped stacks' and crystalline oxides' values were calculated beforehand in the DFT code, with the same PAW files. A threshold shift is the vacuum step of a blank, which is the same stack with a layer of HfO₂, less this stack's.", "check_against_measurements": "This method missed its check: for six elements, differences between mean shifts were 0.32 V off, where 0.25 was allowed and predicting no change gives 0.44. That supports a large change's direction, and not its size. The other quantities are unchecked. No measured shift was compared for Ag. Measured with Sr alone, in other stacks: the most negative of five caps of unknown dose (Kirsch et al., Applied Physics Letters, 2008), whose shifts were 0.25 to 0.6 V in size (Sivasubramani et al., VLSI Symposium 2007).", "limits": "There is no silicon channel, gate metal or fixed charge, and the layer was put at the interface by hand. The potentials have no explicit long-range electrostatics. PET-MAD's energies favour large dipoles more than r²SCAN's do, so it probably exaggerates differences between layers. The slab's free faces can set its gap. The melt's height is fixed by an assumed volume for each oxide, which the added thickness mostly repeats.", "note": "This is one small glass. Its step scatters from glass to glass by 0.6 to 1.2 V, depending on the layer, so only the mean of many is a prediction. A state's shares are as the DFT code divides it among the atoms, and another division would give other shares.", "zero_of_the_shifts": "The blank only adds HfO₂ to HfO₂, which should shift nothing, yet its vacuum step lies 0.26 ± 0.05 V from that of the stack with no layer, for an unknown cause. So the zero of these shifts is unsure by about that much, and those from the blank were mostly more negative than the measured ones.", "threshold_shift_of_all_cells_V": {"mean": -1.051, "standard_error": 0.075, "cells": 123, "mean_from_the_stack_with_no_layer": -0.787}, "r2SCAN": {"vacuum_step_hafnia_less_silica_eV": -1.206, "slab_gap_eV": 2.112, "highest_filled_state_shares": {"Si": 0.02, "O": 0.46, "Hf": 0.0, "Ag": 0.51, "Sr": 0.0}, "lowest_empty_state_shares": {"Si": 0.03, "O": 0.42, "Hf": 0.04, "Ag": 0.49, "Sr": 0.01}, "threshold_shift_V": 0.244, "largest_force_left_eV_per_angstrom": 0.062, "dopants": {"Ag": {"effective_coordination_number": 3.41, "oxygen_bond_angstrom": 2.328, "share_of_its_oxygens_on_Si": 0.83, "share_of_its_oxygens_on_Hf": 0.33}, "Sr": {"effective_coordination_number": 4.81, "oxygen_bond_angstrom": 2.529, "share_of_its_oxygens_on_Si": 0.7, "share_of_its_oxygens_on_Hf": 0.4}}, "Si_O_Si_bridges": 42, "oxygens_on_one_Si": 12, "O_O_bonds": 0}, "structure_from_the_learned_potentials": {"cell_angstrom": [10.5, 10.5, 29.0], "elements": "Si O Si O O Si Si O Si O O O O Si O Si O O O O Si O Si O O Si Si Si O O O O Si O O Si O O O Si O O O Si O Si O O O O O O O Si Si O O O O O O O Si Si Si O Si O O Si O O Hf Hf Hf Hf Hf O O O Hf Hf O Hf Hf O O O O O O Hf O O O O O O Hf Hf O Hf O O O O O O Hf O O O Hf O Hf O Hf Hf O O O O O Hf O Hf O O O O O Hf Hf O Hf Hf O O O O O O O O O Ag O Ag Sr Ag Sr O O O Ag Ag Ag", "tags": "1111001010010000000001011110000101010010101000101011001100011111111100112221222221112211211212121111121211121212221211212212121212211221211121221111111111111", "positions_angstrom": [[6.894, 4.736, 9.23], [2.782, 0.254, 15.71], [0.783, 1.433, 11.88], [7.384, 7.648, 14.298], [0.617, 8.298, 5.931], [5.634, 7.336, 8.612], [4.672, 3.43, 10.823], [6.863, 6.361, 9.062], [8.534, 8.612, 13.581], [8.092, 10.269, 8.008], [0.619, 5.64, 6.067], [4.947, 7.993, 9.9], [3.835, 1.949, 5.441], [0.667, 4.243, 6.897], [4.625, 6.351, 7.786], [8.202, 0.136, 6.413], [4.425, 3.103, 7.683], [7.179, 9.641, 5.601], [0.771, 4.534, 8.496], [8.822, 2.155, 8.642], [4.677, 1.736, 8.521], [5.393, 4.353, 9.692], [8.435, 2.931, 7.275], [2.493, 8.959, 9.95], [5.85, 3.11, 11.923], [2.071, 6.386, 11.968], [3.087, 9.938, 17.04], [1.352, 7.004, 6.527], [7.817, 1.752, 6.29], [5.42, 7.312, 5.44], [9.778, 3.491, 6.575], [10.027, 0.48, 12.435], [3.579, 0.453, 6.084], [8.11, 2.189, 12.509], [2.006, 3.444, 6.464], [3.775, 8.535, 10.889], [9.753, 10.49, 5.933], [1.272, 7.04, 8.161], [3.427, 7.27, 11.897], [5.799, 8.831, 6.006], [4.337, 9.68, 11.86], [2.869, 7.014, 5.979], [1.793, 1.428, 13.144], [7.788, 0.97, 9.056], [6.238, 1.427, 8.845], [0.658, 9.84, 6.429], [7.815, 4.108, 10.434], [2.009, 0.063, 5.874], [10.307, 9.024, 10.254], [0.725, 9.852, 8.038], [8.019, 0.469, 10.565], [7.772, 10.033, 13.09], [3.978, 0.544, 7.662], [3.627, 3.347, 6.287], [10.055, 7.708, 11.143], [1.248, 0.674, 10.451], [5.976, 8.555, 7.599], [4.214, 4.76, 5.688], [7.401, 4.099, 7.798], [8.795, 7.844, 12.128], [1.691, 9.464, 17.846], [4.131, 2.058, 10.017], [7.423, 3.53, 11.918], [0.817, 5.976, 9.298], [8.445, 0.656, 12.115], [3.451, 4.006, 11.599], [1.108, 9.771, 9.639], [9.957, 6.46, 10.056], [4.566, 9.791, 5.523], [4.319, 6.324, 6.183], [0.236, 2.865, 11.46], [1.913, 5.777, 10.444], [6.88, 4.414, 22.029], [9.468, 2.661, 23.127], [4.218, 9.663, 23.12], [2.425, 4.185, 17.866], [9.47, 9.661, 23.125], [8.321, 0.914, 23.553], [5.471, 6.162, 21.544], [2.75, 6.163, 21.74], [1.634, 4.414, 22.031], [5.468, 6.29, 19.395], [9.755, 8.87, 14.54], [0.068, 2.595, 19.354], [9.467, 6.16, 23.126], [5.512, 4.417, 23.503], [6.754, 7.946, 19.862], [1.339, 4.408, 19.855], [0.261, 7.916, 23.493], [3.804, 5.773, 18.469], [1.298, 0.895, 19.921], [1.634, 7.914, 22.023], [9.282, 0.865, 19.755], [8.32, 4.414, 23.555], [3.602, 8.378, 16.733], [0.261, 4.409, 23.501], [7.848, 4.721, 12.933], [6.699, 2.609, 17.864], [0.216, 9.743, 19.386], [2.658, 7.495, 18.346], [4.227, 8.005, 19.549], [6.883, 7.909, 22.025], [6.449, 4.458, 19.789], [2.747, 2.666, 21.743], [1.275, 6.116, 17.832], [1.172, 2.683, 17.75], [6.675, 6.321, 17.831], [0.223, 2.656, 21.545], [5.488, 2.696, 19.413], [8.002, 6.16, 21.733], [4.11, 0.036, 18.166], [5.468, 2.672, 21.544], [6.884, 0.914, 22.025], [2.747, 9.665, 21.732], [8.116, 7.96, 18.219], [5.51, 0.915, 23.492], [8.029, 0.884, 18.261], [5.423, 9.62, 19.356], [8.321, 7.907, 23.553], [9.3, 4.348, 19.472], [7.996, 2.666, 21.738], [3.071, 7.918, 23.55], [5.256, 5.227, 14.443], [4.218, 2.665, 23.13], [1.417, 7.883, 19.895], [1.632, 0.914, 22.026], [9.323, 9.756, 17.754], [3.07, 0.912, 23.551], [3.81, 3.02, 18.681], [0.22, 9.665, 21.54], [5.511, 7.914, 23.496], [7.99, 4.364, 17.851], [7.102, 5.626, 14.523], [3.07, 4.417, 23.56], [4.219, 6.164, 23.129], [10.441, 6.06, 19.408], [5.47, 9.66, 21.537], [6.48, 0.888, 19.849], [9.445, 7.963, 19.667], [9.145, 6.245, 17.799], [0.226, 6.159, 21.546], [2.712, 4.502, 15.988], [0.261, 0.909, 23.499], [7.994, 9.661, 21.743], [0.845, 7.473, 12.08], [10.277, 4.556, 12.792], [9.126, 2.488, 17.72], [3.456, 10.289, 13.697], [3.333, 3.547, 13.908], [5.514, 8.474, 13.352], [0.418, 0.355, 15.077], [7.99, 4.604, 15.904], [6.798, 9.629, 17.892], [1.872, 5.445, 13.248], [1.942, 3.116, 9.945], [1.175, 6.082, 15.337], [4.19, 6.767, 15.409]]}, "structure_after_r2SCAN": {"cell_angstrom": [10.5, 10.5, 29.0], "elements": "Si O Si O O Si Si O Si O O O O Si O Si O O O O Si O Si O O Si Si Si O O O O Si O O Si O O O Si O O O Si O Si O O O O O O O Si Si O O O O O O O Si Si Si O Si O O Si O O Hf Hf Hf Hf Hf O O O Hf Hf O Hf Hf O O O O O O Hf O O O O O O Hf Hf O Hf O O O O O O Hf O O O Hf O Hf O Hf Hf O O O O O Hf O Hf O O O O O Hf Hf O Hf Hf O O O O O O O O O Ag O Ag Sr Ag Sr O O O Ag Ag Ag", "tags": "1111001010010000000001011110000101010010101000101011001100011111111100112221222221112211211212121111121211121212221211212212121212211221211121221111111111111", "positions_angstrom": [[6.881, 4.731, 9.226], [2.675, 0.544, 15.461], [0.688, 1.488, 11.812], [7.297, 7.689, 14.256], [0.617, 8.298, 5.931], [5.634, 7.336, 8.612], [4.643, 3.427, 10.8], [6.863, 6.361, 9.062], [8.487, 8.543, 13.502], [8.092, 10.269, 8.008], [0.619, 5.64, 6.067], [4.912, 7.974, 9.89], [3.835, 1.949, 5.441], [0.667, 4.243, 6.897], [4.625, 6.351, 7.786], [8.202, 0.136, 6.413], [4.425, 3.103, 7.683], [7.179, 9.641, 5.601], [0.771, 4.534, 8.496], [8.822, 2.155, 8.642], [4.677, 1.736, 8.521], [5.376, 4.36, 9.682], [8.435, 2.931, 7.275], [2.455, 8.978, 9.957], [5.816, 3.049, 11.871], [2.011, 6.438, 11.904], [2.916, 10.163, 16.758], [1.352, 7.004, 6.527], [7.817, 1.752, 6.29], [5.42, 7.312, 5.44], [9.778, 3.491, 6.575], [9.989, 0.481, 12.409], [3.579, 0.453, 6.084], [8.055, 2.19, 12.538], [2.006, 3.444, 6.464], [3.754, 8.555, 10.869], [9.753, 10.49, 5.933], [1.272, 7.04, 8.161], [3.37, 7.326, 11.911], [5.799, 8.831, 6.006], [4.364, 9.718, 11.785], [2.869, 7.014, 5.979], [1.703, 1.508, 13.058], [7.788, 0.97, 9.056], [6.238, 1.427, 8.845], [0.658, 9.84, 6.429], [7.794, 4.069, 10.412], [2.009, 0.063, 5.874], [10.241, 9.039, 10.196], [0.725, 9.852, 8.038], [7.981, 0.468, 10.574], [7.8, 10.028, 13.133], [3.978, 0.544, 7.662], [3.627, 3.347, 6.287], [9.99, 7.716, 11.066], [1.177, 0.704, 10.411], [5.976, 8.555, 7.599], [4.214, 4.76, 5.688], [7.401, 4.099, 7.798], [8.704, 7.827, 12.028], [1.449, 9.662, 17.415], [4.097, 2.057, 9.999], [7.368, 3.52, 11.897], [0.799, 5.977, 9.274], [8.406, 0.668, 12.12], [3.429, 4.032, 11.563], [1.071, 9.782, 9.633], [9.925, 6.443, 10.015], [4.566, 9.791, 5.523], [4.319, 6.324, 6.183], [0.08, 2.895, 11.397], [1.922, 5.833, 10.39], [6.645, 4.509, 21.598], [9.232, 2.756, 22.697], [3.982, 9.758, 22.689], [2.129, 4.38, 17.46], [9.234, 9.755, 22.694], [8.085, 1.009, 23.122], [5.236, 6.257, 21.114], [2.514, 6.258, 21.309], [1.398, 4.509, 21.6], [5.219, 6.397, 18.914], [9.791, 8.626, 14.419], [-0.13, 2.673, 18.94], [9.231, 6.254, 22.696], [5.276, 4.512, 23.073], [6.541, 8.018, 19.432], [1.116, 4.511, 19.431], [0.025, 8.011, 23.063], [3.495, 5.92, 18.111], [1.085, 0.989, 19.496], [1.398, 8.009, 21.593], [9.059, 0.925, 19.345], [8.084, 4.509, 23.124], [3.453, 8.621, 16.43], [0.025, 4.504, 23.07], [7.709, 4.769, 12.867], [6.441, 2.594, 17.46], [-0.033, 9.841, 18.958], [2.411, 7.647, 17.93], [3.989, 8.112, 19.152], [6.647, 8.004, 21.594], [6.198, 4.531, 19.273], [2.511, 2.761, 21.313], [0.961, 6.312, 17.467], [0.941, 2.81, 17.307], [6.288, 6.603, 17.276], [-0.013, 2.751, 21.114], [5.191, 2.741, 18.955], [7.766, 6.255, 21.303], [3.873, 0.265, 17.942], [5.232, 2.767, 21.113], [6.648, 1.009, 21.595], [2.511, 9.759, 21.301], [7.836, 8.044, 17.737], [5.274, 1.01, 23.062], [7.786, 0.94, 17.861], [5.207, 9.696, 18.969], [8.085, 8.002, 23.122], [9.092, 4.394, 19.153], [7.76, 2.76, 21.308], [2.835, 8.012, 23.12], [5.025, 5.246, 14.261], [3.982, 2.76, 22.699], [1.184, 8.039, 19.481], [1.396, 1.008, 21.595], [9.1, 9.881, 17.276], [2.835, 1.007, 23.12], [3.633, 3.229, 18.083], [-0.016, 9.76, 21.109], [5.276, 8.009, 23.066], [7.765, 4.304, 17.568], [6.841, 5.676, 14.412], [2.834, 4.512, 23.13], [3.983, 6.259, 22.699], [10.158, 6.169, 19.008], [5.234, 9.754, 21.106], [6.276, 0.958, 19.452], [9.204, 8.085, 19.177], [8.769, 6.244, 17.488], [-0.01, 6.254, 21.116], [2.349, 4.913, 15.639], [0.025, 1.004, 23.068], [7.758, 9.756, 21.312], [0.792, 7.54, 12.0], [10.115, 4.613, 12.778], [8.898, 2.565, 17.372], [3.38, 10.439, 13.501], [3.135, 3.556, 13.854], [5.367, 8.582, 13.476], [0.276, 0.333, 14.981], [7.73, 4.518, 15.651], [6.545, 9.725, 17.466], [1.714, 5.45, 13.112], [1.901, 3.158, 10.002], [0.639, 6.654, 14.852], [3.676, 6.796, 15.044]]}, "run_times": ["melt and quench of 2 cells with the learned potential PET-MAD, 64 runs (157 atoms): 2,708 to 5,599 s each on 4 vCPUs (AMD EPYC, Intel Xeon).", "r²SCAN relaxation, 125 runs (157 atoms): 108 to 845 s each on 16 vCPUs (AMD EPYC, Intel Xeon).", "HSE06 single point, 4 runs (157 atoms): 424 to 968 s each on 16 vCPUs (AMD EPYC, Intel Xeon)."]}